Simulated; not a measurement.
{"formula": "Pd2IrTe6", "space_group": "C2/m", "property": "Mössbauer parameters", "of": {"nucleus": "193Ir"}, "method": {"name": "r²SCAN+rVV10", "program": "dft", "known_error": "These runs use's own PAW data, which differ from the ground state's."}, "notes": ["Spin–orbit coupling is left out, which can move the gradients at and beside Ir and Te. In our tests it moved some heavy elements' by next to nothing, and Bi's in Bi₂Se₃ by over half."], "values": {"sites": {"Ir": {"isomer_shift_mm_per_s": -0.54, "quadrupole_splitting_mm_per_s": 2.08, "Vzz_1e21_V_per_m2": 13.5, "asymmetry": 0.11, "Vzz_axis": "at 71° to its shortest bond (to Te)"}}}, "structure": {"cell": {"a": 17.446, "b": 4.036, "c": 6.92, "beta": 98.64}, "sites": [["Pd", "4i", 0.333, 0, 0.6702], ["Ir", "2a", 0, 0, 0], ["Te", "4i", 0.1528, 0, 0.0668], ["Te", "4i", 0.1775, 0, 0.5926], ["Te", "4i", 0.4876, 0, 0.7469]], "relaxed_in": "r²SCAN+rVV10", "starting_structure": "a calculated one from the Alexandria database"}, "ground_state": {"method": "r²SCAN+rVV10", "program": "dft", "energy_above_hull_meV_per_atom": 72, "magnetic_order": "none"}, "notes_on_the_results": {"notes": ["The parameters are for atoms at rest. Velocities are for the γ ray of 73 keV. The splitting has the sign of eQVzz, for the ground level's tabulated quadrupole moment Q of +751 mb (Stone, IAEA, INDC(NDS)-0833, 2021).", "By Löwdin's projections in the DFT code, Ir's d orbitals hold 8.12 electrons, and dxy + dx²−y² − (dxz + dyz)/2 − dz² is −0.01, with z along the axis of Vzz. These counts move charge from anions to cations, so they compare only between sites with like neighbours, and to about 0.03 electron. A positive imbalance makes Vzz more positive, but uneven p orbitals, which aren't counted, often outweigh it.", "The isomer shift is against Ir metal, from the density at the nucleus by a straight line that is fitted to the measured shifts of 7 sites. So few sites make the known error itself unsure, and five of them are complex ions, which we calculated in salts of our own choice.", "The remaining notes are on the crystal's structure and ground state.", "The crystal lies 72 meV per atom above another structure of this formula, one built by analogy with a form of Pd₂AuTe₆, in space group P-31m."]}, "run_times": {"this_property": ["r²SCAN+rVV10 single point with electric field gradients (9 atoms, 1,600 k-points): 44 s on 16 vCPUs (Intel Xeon).", "r²SCAN+rVV10 single point with electric field gradients on a coarser k-mesh as a check (9 atoms, 768 k-points): 2.3 min on 4 vCPUs (Intel Xeon).", "r²SCAN+rVV10 single point (9 atoms, 392 k-points): 22 s on 16 vCPUs (Intel Xeon).", "Together these used 27 vCPU-minutes."]}}